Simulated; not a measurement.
{"formula": "Co5Ga3Ge2", "space_group": "Cmcm", "property": "relaxed structure and formation energy", "method": {"name": "r²SCAN", "program": "dft", "known_error": "On magnetic metals in our tests, it missed measured formation enthalpies by 0.08 eV per atom and volumes by 2% on average. Its competing phases and elements may have used any of our builds. Put on one zero, their energies agreed within 0.13 meV per atom in nine of ten, but about one magnetic run in fifty ended in another state."}, "notes": ["A learned potential took the relaxation's first steps, and DFT finished it. No distortion of lower symmetry was looked for, except any that an order of spins or orbitals brings, so the crystal may be unstable against one.", "The hull is built from a list of measured and predicted phases of these elements, in the same method. Most of those were relaxed by a learned potential and then loosely by DFT, which in a few left the potential's cell as it was.", "In our tests the cohesive energies of 22 transition metals missed by 0.4 eV per atom on average, and a compound carries its elements' errors in proportion.", "The states at the Fermi level are averaged over about 0.1 eV.", "A label such as Co1 counts that element's sites, in the structure's order.", "The formation energy is relative to ferromagnetic fcc Co (lower in r²SCAN than its usual form), α-Ga and diamond Ge.", "Our list of phases has no other structure of this formula, so none was compared.", "r²SCAN puts the magnetic metals Cr, Fe and Co too low in energy beside many of their compounds, so one that has been made can seem unstable, most of all where that element is among its competing phases. In our tests, the formation energies of CoSb, Co₂P, Zr₂Co, HfCo₂, FeGe, FeSi and Cr₃Si lay about 0.1 to 0.2 eV per atom above measured ones, but those of Pt's alloys with Cr or Fe (CrPt₃, FePt, FePt₃ and Fe₃Pt) lay about as far below.", "r²SCAN can give a metal moments that are too large, or that the real one lacks, and can choose the wrong order."], "values": {"formation_energy_eV_per_atom": -0.099, "energy_above_hull_meV_per_atom": 56, "cohesive_energy_eV_per_atom": 4.09, "band_gap_eV": 0.0, "states_at_fermi_level_per_eV_per_atom": 0.52, "unenhanced_sommerfeld_coefficient_mJ_per_K2_per_mol_of_atoms": 1.21, "density_g_per_cm3": 8.35, "volume_Å3_per_atom": 12.91, "magnetic_order": "antiferromagnetic", "kind_of_order_is_decided_in_this_method": true, "net_moment_μB_per_formula_unit": 0.0, "dimensions_of_bonding": 3, "is_polar": false, "nearest_neighbours_Å": {"Co–Ga": 2.39, "Co–Ge": 2.39, "Co–Co": 2.45}, "neighbours": {"Co1": "4 Co (2 at 2.45 and 2 at 2.46 Å), 4 Ge (2 at 2.55 and 2 at 2.57 Å) and 2 Ga at 2.62 Å", "Co2 and Co3": "4 Ga at 2.39 to 2.57 Å, 3 Ge at 2.39 to 2.56 Å and 4 Co at 2.45 to 2.67 Å", "Ga1": "6 Co (2 at 2.41 and 4 at 2.45 Å), 2 Ge at 2.80 Å and 4 Ga at 2.81 Å", "Ga2": "6 Co at 2.39 to 2.62 Å, 4 Ga (2 at 2.75 and 2 at 2.81 Å) and 1 Ge at 2.97 Å", "Ge1 and Ge2": "8 Co at 2.39 to 2.57 Å and 2 Ga at 2.80 to 2.97 Å"}, "shortest_distances_of_other_pairs_Å": {"Ge–Ge": 3.27}, "lowest_mixture_of_other_formulas": [{"formula": "CoGa", "space_group": "Pm-3m", "share_of_atoms": 0.6, "formation_energy_eV_per_atom": -0.189, "structure_is_from": "the Materials Project"}, {"formula": "CoGe", "space_group": "Pnma", "share_of_atoms": 0.4, "formation_energy_eV_per_atom": -0.104, "structure_is_by_analogy": true}], "energy_above_that_mixture_meV_per_atom": 56}, "structure": {"cell": {"a": 3.934, "b": 11.795, "c": 11.133}, "sites": [["Co", "4c", 0, 0.3379, 0.25], ["Co", "8f", 0, 0.1609, 0.1336], ["Co", "8f", 0, 0.4877, 0.6301], ["Ga", "4a", 0, 0, 0], ["Ga", "8f", 0, 0.33, 0.0152], ["Ge", "4c", 0, 0.6974, 0.25], ["Ge", "4c", 0, 0.9754, 0.25]], "relaxed_in": "r²SCAN", "before_relaxation": {"source": "a guess, made by putting other elements into another crystal's structure, and relaxing or resizing it with learned potentials", "space_group": "Cmcm", "cell": {"a": 3.843, "b": 11.908, "c": 10.992}, "sites": [["Co", "4c", 0, 0.3392, 0.25], ["Co", "8f", 0, 0.1594, 0.1329], ["Co", "8f", 0, 0.4776, 0.6327], ["Ga", "4a", 0, 0, 0], ["Ga", "8f", 0, 0.3321, 0.0242], ["Ge", "4c", 0, 0.7106, 0.25], ["Ge", "4c", 0, 0.9662, 0.25]]}}, "run_times": {"relaxation_and_ground_state": ["The learned potential PET-OMat, first guess at the structure, which DFT may not use (20 atoms): 10 s on 4 vCPUs (AMD EPYC).", "r²SCAN single point, 2 runs (20 atoms): 12 s (180 k-points, light settings) and 40 s (48 k-points, spin-polarised) on 4 vCPUs (AMD EPYC).", "r²SCAN single point, 80 runs (spin-polarised): from 15 s to 84 s (both of those: 20 atoms, 180 k-points, light settings) on 16 vCPUs (AMD EPYC), summing to 65 min.", "r²SCAN relaxation, 3 runs (spin-polarised): from 63 s to 81 s (both of those: 40 atoms, 84 k-points, 6 steps) on 16 vCPUs (AMD EPYC), summing to 3.6 min.", "r²SCAN single point, 6 runs (20 atoms, 180 k-points, spin-polarised, light settings): 3.9 to 7.0 min each on 32 vCPUs (AMD EPYC), summing to 32 min.", "r²SCAN single point with band energies (40 atoms, 162 k-points, bands at 87 k-points, spin-polarised): 2.3 min on 16 vCPUs (AMD EPYC).", "Together these used 36 vCPU-hours."]}}